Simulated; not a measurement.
{"reaction": "Pb(OEt)4 → Pb(OH)(OEt)3 + C2H4", "what": "Loss of an alkene from OEt in tetraethoxolead, in the gas", "ligands": {"OEt": "ethoxo", "OH": "hydroxo"}, "about": "Each species is calculated as one uncharged molecule in vacuum, in its lowest form found, whatever its form in a real solid, liquid or vapour. Molecules are chosen to fill series, and some have never been made.", "series": ["Loss of an alkene from OEt in M(OEt)4, in the gas", "Loss of an alkene from X in PbX4, in the gas"], "method": {"program": "The DFT code, in Gaussian basis sets, with all electrons and scalar relativity (X2C).", "structures": "Shapes, conformers and spins were searched with the learned potential OrbMol-v2. The lowest few of each spin were then relaxed in PBE0-D3(BJ), which also gave the harmonic vibrations. That used x2c-TZVPPall on C and H, and the energies' basis on other atoms.", "energies": "Single points on those structures, each with a search for lower electronic states, in x2c-TZVPPall (quadruple zeta from K on) with added diffuse functions, and with no counterpoise correction. Open shells are unrestricted, and so is a singlet where that lowers it. Each species has the spin that is lowest in ωB97M-V, which is the main method. ωB97M(2) is a double hybrid.", "CCSD(T)": "On restricted Hartree–Fock orbitals, in x2c-TZVPPall, plus MP2's change on going to x2c-QZVPPall with added diffuse functions. Hf to Hg instead have cc-pwCVTZ-PP and cc-pwCVQZ-PP, with core potentials. The valence is correlated, with any shells just under it, and the rest is frozen. It isn't extrapolated to a complete basis.", "thermal_terms": "An ideal gas at 1 bar, of rigid rotors with PBE0-D3(BJ)'s unscaled harmonic vibrations. The entropy of modes under about 100 cm⁻¹ is damped by Grimme's formula. Only one conformer counts, so entropies and free energies of floppy molecules are rough. All the methods share these terms, and the spin–orbit shift.", "charges_and_bond_orders": "Intrinsic charges and spin populations come from the DFT code's own form of intrinsic atomic orbitals, and bond orders are Wiberg–Mayer indices in similar orbitals.", "spin_orbit_coupling": "Its shift is that of self-consistent two-component PBE0, in a triple-zeta basis with spin–orbit core potentials on heavy atoms. A light degenerate radical has its first-order lowering instead, and a free F, Cl or Br atom has its hydride's shift plus that lowering (an atom's from the DFT code's built-in PBE atom)."}, "check_against_measurements": "This kind of step is unchecked, as the check had no such case. On 16 measured enthalpies of reductive elimination (of H2, CH4, SiH4 or a halogen, mostly from groups 13 and 14), ωB97M-V is off by a mean of 11 kJ/mol (3.7%), and passes the marks that were set beforehand.", "check_of_the_search": "Of 139 random reactions that were searched again, with 2.5 times the effort and other random starts, 0 of 263 species and 2 of 32 saddles came out over 4 kJ/mol lower. The largest fall in a barrier was 41 kJ/mol (13%). The reaction enthalpies moved by a mean of 0.1 kJ/mol (0.04%). That leaves out 1 whose repeat hadn't ended.", "products_less_reactants": {"enthalpy_at_298_K_kJ_per_mol": {"ωB97M-V": 59.0, "PBE0-D3(BJ)": 72.1, "r²SCAN-D4": 68.0, "ωB97M(2)": 61.1, "CCSD(T)": 56.4}, "agreement": "The 5 values agree on its sign. They span 16 kJ/mol, or 27% of ωB97M-V's.", "its_parts_kJ_per_mol": {"ωB97M-V electronic energy": 70.0, "spin–orbit shift": 0.3, "PBE0-D3(BJ) zero-point energy": -14.7, "heating to 298 K": 3.5}, "PBE0-D3(BJ)_entropy_at_298_K_J_per_mol_K": 169, "ωB97M-V_Gibbs_energy_at_1_bar_kJ_per_mol": {"298 K": 9, "500 K": -28, "700 K": -65}, "D3(BJ)_dispersion's_part_of_PBE0's_value_kJ_per_mol": 12.8}, "barrier": {"path": "One step, in the reactant's spin, in which a hydrogen moves from the alkyl group's second carbon to the ligand's donor atom, whose bond to that group breaks. No other mechanism was searched, and one may be faster.", "search": "It's the lowest found in 48 tries with the learned potential OrbMol-v2, refined in ωB97M-V. Only the potential's own saddle, which lies close by, was followed downhill to both sides.", "check_against_measurements": "This kind of step is unchecked, as the check had no such case. A check on 9 measured activation energies (of β-hydride elimination from alkyls of B, Al and Ga, and of the decay of SiH4, Si2H6 and GeH4) missed its marks, as only 5 gave a saddle in PBE0. With ωB97M-V added for such saddles, 9 of the same cases give one, and ωB97M-V is off by a mean of 10 kJ/mol (6.3%), and most on Si2H6, whose saddle lies under its products. Its changes between like molecules are 83% off, and too few are clear for a verdict.", "notes": ["PBE0-D3(BJ) gave no saddle here that could be followed down to both sides, so for this barrier the structures and vibrations of the saddle and the reactants are ωB97M-V's."], "from_the_separate_reactants_to_the_saddle_without_tunnelling": {"enthalpy_at_298_K_kJ_per_mol": {"ωB97M-V": 245.8, "PBE0-D3(BJ)": 226.3, "r²SCAN-D4": 209.2, "ωB97M(2)": 241.5, "CCSD(T)": 239.8}, "agreement": "The 5 values agree on its sign. They span 37 kJ/mol, or 15% of ωB97M-V's.", "its_parts_kJ_per_mol": {"ωB97M-V electronic energy": 266.4, "spin–orbit shift": 0.3, "ωB97M-V zero-point energy": -22.2, "heating to 298 K": 1.3}, "ωB97M-V_entropy_at_298_K_J_per_mol_K": 13, "ωB97M-V_Gibbs_energy_at_1_bar_kJ_per_mol": {"298 K": 242, "500 K": 240, "700 K": 237}, "D3(BJ)_dispersion's_part_of_PBE0's_value_kJ_per_mol": 4.4}, "saddle_in_ωB97M-V_with_PBE0's_charges_and_orders": {"imaginary_wavenumber_cm⁻¹": 1605, "breaking": [{"bond": "C–H", "length_Å": 1.527, "order": 0.33}, {"bond": "O–C", "length_Å": 1.723, "order": 0.61}], "forming": [{"bond": "O–H", "length_Å": 1.158, "order": 0.49}], "moving_hydrogen's_intrinsic_charge_e": 0.34, "centre's_intrinsic_charge_e": 1.54, "atoms_Å": "Pb 0.000 0.000 0.000; C -0.459 -2.863 -1.640; C 0.936 -2.271 -1.699; O 1.271 -1.531 -0.531; H -0.582 -3.465 -0.739; H -0.647 -3.496 -2.508; H -1.219 -2.076 -1.647; H 1.680 -3.068 -1.766; H 1.039 -1.648 -2.593; C -2.532 -1.714 3.126; C -1.126 -1.703 2.925; O -1.232 -0.659 1.559; H -2.327 -0.831 1.898; H -2.944 -1.125 3.934; H -3.088 -2.595 2.836; H -0.496 -1.122 3.587; H -0.637 -2.571 2.500; C -1.811 2.709 -0.739; C -1.199 1.954 -1.902; O -1.084 0.556 -1.654; H -1.148 2.686 0.131; H -1.964 3.757 -0.997; H -2.772 2.274 -0.465; H -1.836 2.040 -2.785; H -0.224 2.382 -2.155; C 2.615 0.309 2.059; C 2.531 1.290 0.906; O 1.191 1.592 0.536; H 2.241 -0.675 1.760; H 2.035 0.669 2.909; H 3.650 0.174 2.377; H 2.977 2.246 1.193; H 3.093 0.907 0.049"}}, "rates": {"method": "Transition-state theory for this one path, with no tunnelling or recrossing. It's capped where the step or its reverse would outrun the collisions of hard spheres 5 Å across. It's the forward rate alone, in the high-pressure limit, so a small molecule at a reactor's pressure can be far slower, and a surface far faster. The rates aren't checked against measurements, and an error of 10 kJ/mol changes one 8-fold at 300 °C. The methods share their entropies, whose error can be tenfold too, and isn't in the spread.", "200 °C": {"log10_of_the_rate_per_s": {"ωB97M-V": -13.5, "PBE0-D3(BJ)": -11.3, "r²SCAN-D4": -9.4, "ωB97M(2)": -13.0, "CCSD(T)": -12.8}, "spread_across_methods_in_powers_of_ten": 4.0, "in_ωB97M-V": {"set_by": "the saddle", "ΔH_kJ_per_mol": 247, "log10_of_the_prefactor_of_exp(−ΔH/RT)_per_s": 13.8}}, "300 °C": {"log10_of_the_rate_per_s": {"ωB97M-V": -8.7, "PBE0-D3(BJ)": -6.9, "r²SCAN-D4": -5.3, "ωB97M(2)": -8.3, "CCSD(T)": -8.1}, "spread_across_methods_in_powers_of_ten": 3.3, "in_ωB97M-V": {"set_by": "the saddle", "ΔH_kJ_per_mol": 247, "log10_of_the_prefactor_of_exp(−ΔH/RT)_per_s": 13.9}}, "400 °C": {"log10_of_the_rate_per_s": {"ωB97M-V": -5.3, "PBE0-D3(BJ)": -3.7, "r²SCAN-D4": -2.4, "ωB97M(2)": -4.9, "CCSD(T)": -4.8}, "spread_across_methods_in_powers_of_ten": 2.8, "in_ωB97M-V": {"set_by": "the saddle", "ΔH_kJ_per_mol": 248, "log10_of_the_prefactor_of_exp(−ΔH/RT)_per_s": 14.0}}}, "species": [{"species": "Pb(OEt)4", "name": "tetraethoxolead", "formula": "C8H20O4Pb", "spin": "singlet", "starts_relaxed": {"by the learned potential": 68, "by DFT, until clearly higher": 2}, "in_PBE0-D3(BJ)": {"bonds_to_the_centre": [{"ligand": "OEt", "count": 3, "distances_Å": {"Pb–O": 2.07}, "bond_order": 0.68, "relaxed_force_constant_N_per_m": 241, "ligand's_intrinsic_charge_e": -0.42}, {"ligand": "OEt", "count": 1, "distances_Å": {"Pb–O": 2.057}, "bond_order": 0.72, "relaxed_force_constant_N_per_m": 251, "ligand's_intrinsic_charge_e": -0.38}], "angles_degrees": {"O–Pb–O": [105, 107, 109, 114]}, "centre's_charge_e": {"intrinsic": 1.59, "Bader": 2.03}, "dipole_moment_D": 1.08, "highest_filled_level_eV": -7.58, "orbital_gap_eV": 4.83, "zero_point_energy_kJ_per_mol": 731.3, "entropy_at_298_K_J_per_mol_K": 619, "strongest_harmonic_infrared_bands_[cm⁻¹,km/mol]": [[1095, 389], [1116, 169], [1406, 123], [3006, 172], [3104, 163]], "atoms_Å": "Pb 0.000 0.000 0.000; C 1.616 -1.581 -2.584; C 0.780 -2.388 -1.616; O 0.811 -1.881 -0.299; H 1.215 -0.568 -2.698; H 1.618 -2.041 -3.575; H 2.647 -1.507 -2.234; H -0.249 -2.466 -1.988; H 1.175 -3.408 -1.546; C -2.486 -1.640 1.578; C -1.286 -1.209 2.390; O -0.701 -0.006 1.933; H -2.199 -1.897 0.553; H -3.230 -0.843 1.532; H -2.950 -2.527 2.015; H -1.590 -1.003 3.423; H -0.546 -2.017 2.425; C -1.817 2.651 -1.049; C -1.560 1.536 -2.037; O -1.463 0.264 -1.432; H -0.958 2.788 -0.384; H -1.973 3.600 -1.569; H -2.700 2.436 -0.446; H -2.398 1.457 -2.739; H -0.663 1.761 -2.629; C 2.989 0.589 1.315; C 2.711 1.269 -0.006; O 1.344 1.550 -0.223; H 2.563 -0.420 1.333; H 2.565 1.161 2.142; H 4.065 0.485 1.478; H 3.213 2.243 -0.037; H 3.121 0.671 -0.830"}}, {"species": "Pb(OH)(OEt)3", "name": "triethoxo(hydroxo)lead", "formula": "C6H16O4Pb", "spin": "singlet", "starts_relaxed": {"by the learned potential": 80, "by DFT, until clearly higher": 3}, "in_PBE0-D3(BJ)": {"bonds_to_the_centre": [{"ligand": "OH", "count": 1, "distances_Å": {"Pb–O": 2.057}, "bond_order": 0.73, "relaxed_force_constant_N_per_m": 267, "ligand's_intrinsic_charge_e": -0.43}, {"ligand": "OEt", "count": 3, "distances_Å": {"Pb–O": 2.06}, "bond_order": 0.7, "relaxed_force_constant_N_per_m": 251, "ligand's_intrinsic_charge_e": -0.4}], "angles_degrees": {"O–Pb–O": [103, 106, 107, 117, 119]}, "centre's_charge_e": {"intrinsic": 1.62, "Bader": 2.04}, "dipole_moment_D": 1.17, "highest_filled_level_eV": -7.68, "orbital_gap_eV": 4.83, "zero_point_energy_kJ_per_mol": 582.5, "entropy_at_298_K_J_per_mol_K": 569, "strongest_harmonic_infrared_bands_[cm⁻¹,km/mol]": [[517, 123], [897, 138], [1094, 307], [3014, 146], [3105, 122]], "atoms_Å": "Pb 0.000 0.000 0.000; O 0.848 -0.811 1.689; H 0.151 -0.931 2.342; C -2.778 0.418 -1.888; C -2.896 0.618 -0.394; O -2.020 -0.205 0.350; H -2.923 -0.631 -2.151; H -1.793 0.731 -2.250; H -3.522 1.017 -2.418; H -2.749 1.675 -0.143; H -3.902 0.343 -0.060; C 2.779 1.869 -0.395; C 1.506 2.347 -1.054; O 0.338 2.001 -0.337; H 2.833 0.775 -0.396; H 3.655 2.233 -0.937; H 2.837 2.219 0.636; H 1.497 3.442 -1.100; H 1.456 1.979 -2.086; C -0.251 -3.146 -1.342; C 1.044 -2.376 -1.467; O 0.851 -0.982 -1.602; H -0.907 -2.938 -2.188; H -0.785 -2.877 -0.424; H -0.060 -4.221 -1.305; H 1.702 -2.603 -0.619; H 1.574 -2.682 -2.376"}}, {"species": "C2H4", "name": "ethylene", "formula": "C2H4", "smiles": "C=C", "spin": "singlet"}], "run_times": ["search over shapes, conformers and spins, with the learned potential OrbMol-v2, 3 runs (6 to 33 atoms): 14 to 615 s each on 4 vCPUs (AMD EPYC).", "PBE0-D3(BJ) relaxations and vibrations, in the DFT code, 2 runs (27 to 33 atoms): 702 to 706 s each on 16 vCPUs (AMD EPYC).", "single points in four functionals, with PBE0's charges and bond orders, in the DFT code, 4 runs (27 to 33 atoms): 160 to 243 s each on 16 vCPUs (AMD EPYC).", "PBE0-D3(BJ) relaxations and vibrations, in the DFT code (6 atoms): 10 s on 4 vCPUs (AMD EPYC).", "single points in four functionals, with PBE0's charges and bond orders, in the DFT code (6 atoms): 17 s on 4 vCPUs (AMD EPYC).", "PBE0 single points without and with spin–orbit coupling, in the DFT code, 3 runs (33 atoms): 28 to 33 s each on 16 vCPUs (AMD EPYC).", "CCSD(T) in a triple-zeta basis, and MP2 in a quadruple-zeta one, in the DFT code, 4 runs (27 to 33 atoms): 47 to 68 s each on one H200.", "PBE0 single points without and with spin–orbit coupling, in the DFT code (27 atoms): 26 s on 8 vCPUs (AMD EPYC).", "PBE0 single points without and with spin–orbit coupling, in the DFT code (6 atoms): 3 s on 4 vCPUs (AMD EPYC).", "CCSD(T) in a triple-zeta basis, and MP2 in a quadruple-zeta one, in the DFT code (6 atoms): 5 s on 4 vCPUs (AMD EPYC).", "search for the saddle point, with the learned potential OrbMol-v2 (33 atoms): 1,758 s on 4 vCPUs (AMD EPYC).", "PBE0-D3(BJ) saddle search and vibrations, in the DFT code (33 atoms): 3,488 s on 16 vCPUs (AMD EPYC).", "ωB97M-V saddle search, relaxations and vibrations, in the DFT code (33 atoms): 728 s on 32 vCPUs (AMD EPYC)."]}